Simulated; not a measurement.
{"formula": "Ag3Ni2RhO6", "space_group": "C2/m", "property": "magnetocrystalline anisotropy and orbital moments", "method": {"name": "r²SCAN with spin–orbit coupling, by second variation with a local stand-in for r²SCAN's exchange–correlation kernel in the spins' response", "program": "dft", "known_error": "On 20 ferromagnetic metals in our tests, given their measured structures and orders, it had the measured easy direction for 15 and the anisotropy constant within a factor of two for 10, but another order can reverse its sign."}, "notes": ["The finest k-mesh has 2,352 points, with 88 empty bands and a smearing of 0.1 eV.", "An element's sites are numbered as they come in the structure.", "The remaining notes are on the crystal's structure and ground state.", "r²SCAN+U can choose the wrong magnetic order, or give one to a crystal that really has none."], "caution": "The crystal's structure or ground state is in some doubt; see the notes after the results.", "structure": {"cell": {"a": 5.203, "b": 9.019, "c": 6.404, "beta": 105.75}, "sites": [["Ag", "2a", 0, 0, 0], ["Ag", "4g", 0, 0.3354, 0], ["Ni", "4h", 0, 0.1666, 0.5], ["Rh", "2d", 0, 0.5, 0.5], ["O", "4i", 0.1161, 0, 0.3352], ["O", "8j", 0.1099, 0.3357, 0.336]], "relaxed_in": "r²SCAN+U (U = 2.4 eV on Ni)", "starting_structure": "a guess, made by putting other elements into another crystal's structure, and relaxing or resizing it with learned potentials"}, "values": {"anisotropy_constant_MJ_per_m3": null}, "ground_state": {"method": "r²SCAN+U", "program": "dft", "energy_above_hull_meV_per_atom": 0, "magnetic_order": "ferrimagnetic"}, "notes_on_the_results": {"notes": ["None of the figures below is given as a value, since it is an oxide or a halide that comes out as a metal, which is often false and then spoils the anisotropy.", "Spin–orbit coupling is added to the collinear state by second variation. In r²SCAN the spin moments within atomic spheres are Ag1 −0.04, Ag2 −0.03, Ni 1.28, Rh −0.39 μB. This calculation leaves out the U, so its moments and gap differ from the ground state's. The net spin moment gives μ₀M = 0.16 T. The magnetic atoms are taken to be those of Ni and Rh.", "The easiest direction comes out as [1 0 0.53]. Spins along b cost 0.0042 meV per magnetic atom more, and along [−0.58 0 1], the hardest, 0.0229. The barrier between the first two is K = 0.014 MJ/m³, to within about 0.046 from the k-points and their smearing.", "Orbital moments within atomic spheres, in second variation, with the spins along [1 0 0.53] and then along b, and positive where parallel to the atom's spin: Ag1 0.005 and 0.007; Ag2 0.006 and 0.007; Ni 0.059 and 0.056; Rh 0.043 and 0.045 μB.", "In the calculated order, spins are opposed in all of the Ni–Rh pairs at 3.01 Å. The real crystal's pattern can be another.", "The remaining notes are on the crystal's structure and ground state.", "The crystal comes out as a metal with its U, which suits insulators: a U favours moments, and an order of charges or orbitals that would open a gap can be missed.", "The ground state leaves out spin–orbit coupling, which is strong on Rh, and can change or remove the moments, and with them the order and any gap."]}, "run_times": {"this_property": ["r²SCAN single point with force-theorem magnetic anisotropy, 2 runs (12 atoms, 294 k-points, spin-polarised): 49 s and 2.7 min (2,352-point k-mesh for the non-self-consistent bands) on 16 vCPUs (AMD EPYC).", "pymatgen, Ewald sums of magnetic dipoles: 1 s on 4 vCPUs (AMD EPYC).", "Together these used 56 vCPU-minutes."]}}